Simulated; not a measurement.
{"material": "amorphous Si₆₁Al₃₉ oxynitride with 31% N", "family": "silicate glasses and oxynitrides", "design": {"base": "Si", "second": "Al", "second_percent": 39, "third": null, "third_percent": 0, "fourth": null, "fourth_percent": 0, "nitrogen": 31}, "nominal_atomic_percent": {"Al": 15.22, "N": 18.9, "O": 42.08, "Si": 23.8}, "method": "One cell of this glass, which learned potentials quenched from the melt and DFT then relaxed. One cell's values scatter about the glass's. Springs kept the hot anions from pairing. So fast a quench leaves more disorder than a real glass has, and the composition may really crystallise or unmix. VASP then calculated the cells in r²SCAN+rVV10 at one k-point, without spin. A cell counts as relaxed if no force is over 0.15 eV/Å. A learned potential proposes how the ions follow a strain or a field, and directions in which it slides are pinned. That can leave one cell's modulus a fifth too high. The moduli are Voigt's averages, an upper bound. Neighbours are counted within 1.32 times the cation's usual distance to its three nearest anions, and their means are over the cations. The mean bond length averages each kind of bond's median. The formation energy is from the elements' crystals and molecules, whose runs had their own cutoff and k-meshes, with no correction. The electrons' responses are plain r²SCAN's. The spectrum is of independent electrons on a finer mesh, with the empty bands raised by HSE06's shift. Tauc's line is fitted where α is 30,000 to 200,000 per cm, and no gap is given where it ends well below the cells' lowest transitions. The index is at 633 nm, from ε∞ in a finite field, with that spectrum's dispersion.", "check_against_measurements": {"summary": "Against measurements on dense films and bulk glasses of oxides and oxynitrides, this method's mean error, and its root-mean-square error in a change, were: density 1% low and 5% (45 cases); Young's modulus 18% low and 21% (29 cases); index 1% high and 3% (34 cases); dielectric constant κ 3% low and 37% (76 cases); Tauc gap 13% low and 23% (31 cases, and 1 with no value). Over amorphous materials of all sorts, they were 1% high and 2% for 50 bond lengths, and 1% high and 13% for 53 coordination numbers. No formation energy or thermal conductivity was compared.", "properties": {"density": {"bar": "met", "least_change_taken_as_resolved": "12%"}, "Young's modulus": {"bar": "missed, with an error in a change of 21% (23% among films), against a bar of 11% and 64% for predicting no change", "least_change_taken_as_resolved": "26%"}, "refractive index": {"bar": "missed, with an error in a change of 4.1% among films, against a bar of 3.5% and 19% for predicting no change", "least_change_taken_as_resolved": "7%"}, "dielectric constant κ": {"bar": "missed, with an error in a change of 37% (45% among films), against a bar of 15% and 90% for predicting no change", "least_change_taken_as_resolved": "57%"}, "Tauc gap": {"bar": "missed, with an error in a change of 23%, against a bar of 9% and 39% for predicting no change", "least_change_taken_as_resolved": "26%"}, "mean bond length": {"bar": "missed, with an error in a change of 2.7% among films, against a bar of 2% and 22% for predicting no change", "least_change_taken_as_resolved": "4%"}, "mean coordination number": {"bar": "missed, with an error in a change of 13% (15% among films), against a bar of 10% and 69% for predicting no change", "least_change_taken_as_resolved": "17%"}}}, "atoms_in_the_cell": {"Al": 15, "N": 19, "O": 42, "Si": 24}, "density_g_per_cm3": 2.823, "youngs_modulus_gpa": 148.267, "mean_coordination": 4.128, "mean_bond_length_angstrom": 1.735, "formation_energy_ev_per_atom": -2.371, "static_dielectric_constant": 6.57, "refractive_index": 1.723, "tauc_gap_ev": 5.203, "bulk_modulus_gpa": 107.939, "shear_modulus_gpa": 58.324, "electronic_dielectric_constant": 2.915, "hse06_gap_between_levels_at_gamma_ev": 4.186, "failures": [], "structure_from_the_learned_potential": {"cubic_cell_side_angstrom": 10.599, "positions_angstrom": {"Al": [[8.523, 0.103, 0.96], [10.021, 2.638, 2.108], [4.909, 10.417, 1.85], [8.083, 0.958, 5.753], [8.003, 6.306, 7.677], [0.62, 4.506, 0.117], [6.771, 1.849, 2.714], [2.11, 1.164, 3.362], [5.83, 2.449, 5.375], [5.261, 4.624, 4.123], [2.496, 9.002, 3.156], [7.977, 10.57, 8.83], [8.367, 9.055, 6.405], [5.58, 7.889, 7.79], [3.785, 7.595, 5.766]], "N": [[5.726, 7.77, 9.598], [6.842, 10.014, 5.582], [5.159, 4.05, 5.81], [3.457, 4.995, 2.866], [4.079, 9.499, 0.515], [4.489, 9.137, 6.903], [2.22, 7.955, 6.739], [9.868, 9.942, 1.904], [1.372, 0.205, 0.222], [3.517, 7.72, 3.936], [4.723, 1.146, 6.046], [8.401, 6.945, 9.442], [0.268, 4.299, 2.439], [4.944, 6.564, 6.738], [5.384, 2.997, 3.193], [8.939, 10.469, 4.419], [2.569, 2.695, 2.474], [10.411, 6.116, 0.696], [5.8, 6.135, 3.326]], "O": [[4.349, 7.067, 1.344], [9.708, 8.189, 5.82], [2.333, 4.606, 10.404], [7.116, 2.241, 6.764], [7.596, 8.109, 3.704], [2.234, 5.446, 7.838], [0.203, 1.522, 3.211], [10.266, 6.632, 3.743], [9.268, 0.711, 10.02], [10.366, 8.65, 10.328], [2.686, 9.495, 9.005], [0.56, 1.847, 8.653], [0.563, 6.03, 6.096], [0.074, 2.641, 0.461], [0.065, 3.194, 6.546], [3.278, 6.954, 9.649], [7.134, 7.587, 1.284], [7.312, 7.936, 7.29], [1.707, 4.271, 4.725], [6.551, 10.424, 2.78], [8.366, 1.8, 1.833], [2.106, 1.797, 5.061], [8.654, 5.852, 6.102], [1.644, 8.521, 1.716], [6.85, 4.746, 7.844], [2.316, 0.16, 6.91], [0.294, 7.02, 8.56], [1.223, 10.08, 3.867], [6.26, 2.534, 9.321], [2.67, 2.864, 7.035], [8.343, 5.664, 2.53], [4.445, 4.632, 8.628], [8.821, 10.581, 7.261], [6.342, 10.577, 8.138], [7.647, 9.583, 10.363], [3.487, 10.592, 2.947], [0.004, 4.432, 9.048], [8.742, 2.896, 8.464], [5.744, 1.229, 1.031], [3.806, 1.302, 9.852], [4.619, 3.467, 0.628], [7.31, 1.958, 4.433]], "Si": [[10.033, 7.1, 9.938], [1.313, 6.683, 7.354], [3.011, 10.489, 10.226], [4.21, 6.597, 2.859], [9.879, 6.659, 5.362], [9.985, 5.809, 2.337], [7.244, 7.88, 10.294], [7.436, 9.688, 4.009], [0.561, 9.379, 0.918], [10.325, 3.167, 8.156], [10.282, 10.527, 3.431], [3.091, 5.375, 9.216], [1.551, 3.218, 5.896], [0.246, 1.293, 10.119], [5.574, 10.418, 6.684], [7.202, 3.131, 8.125], [4.31, 7.856, 10.547], [2.84, 9.32, 7.427], [1.889, 4.147, 3.108], [5.087, 2.159, 10.404], [5.162, 5.003, 7.184], [7.202, 6.826, 2.721], [3.121, 1.426, 6.369], [4.069, 3.449, 2.169]]}}, "structure_relaxed_by_dft": {"cubic_cell_side_angstrom": 10.586, "positions_angstrom": {"Al": [[8.505, 0.103, 0.963], [9.999, 2.641, 2.112], [4.911, 10.4, 1.857], [8.082, 0.964, 5.748], [7.992, 6.296, 7.666], [0.62, 4.494, 0.122], [6.767, 1.853, 2.702], [2.104, 1.157, 3.359], [5.829, 2.448, 5.337], [5.244, 4.625, 4.12], [2.499, 8.997, 3.151], [7.963, 10.568, 8.821], [8.363, 9.05, 6.398], [5.576, 7.879, 7.771], [3.781, 7.592, 5.762]], "N": [[5.709, 7.758, 9.581], [6.834, 10.004, 5.582], [5.143, 4.036, 5.798], [3.462, 4.988, 2.869], [4.079, 9.493, 0.515], [4.48, 9.127, 6.887], [2.209, 7.947, 6.727], [9.851, 9.928, 1.908], [1.368, 0.206, 0.221], [3.516, 7.714, 3.934], [4.714, 1.147, 6.021], [8.385, 6.927, 9.431], [0.274, 4.295, 2.442], [4.935, 6.556, 6.724], [5.389, 3.002, 3.194], [8.934, 10.436, 4.434], [2.573, 2.687, 2.476], [10.404, 6.105, 0.695], [5.792, 6.129, 3.321]], "O": [[4.345, 7.059, 1.341], [9.707, 8.172, 5.834], [2.329, 4.58, 10.387], [7.101, 2.238, 6.746], [7.591, 8.096, 3.7], [2.237, 5.436, 7.817], [0.201, 1.523, 3.212], [10.25, 6.629, 3.738], [9.254, 0.712, 10.009], [10.346, 8.638, 10.314], [2.691, 9.468, 9.001], [0.56, 1.848, 8.638], [0.561, 6.008, 6.085], [0.076, 2.645, 0.466], [0.053, 3.191, 6.53], [3.262, 6.938, 9.641], [7.121, 7.584, 1.285], [7.306, 7.926, 7.278], [1.718, 4.268, 4.722], [6.549, 10.408, 2.774], [8.359, 1.799, 1.824], [2.091, 1.795, 5.057], [8.634, 5.835, 6.085], [1.639, 8.51, 1.718], [6.843, 4.742, 7.829], [2.314, 0.165, 6.915], [0.293, 7.007, 8.546], [1.227, 10.07, 3.862], [6.256, 2.525, 9.307], [2.661, 2.864, 7.035], [8.332, 5.65, 2.526], [4.445, 4.621, 8.62], [8.807, 10.579, 7.258], [6.328, 10.571, 8.136], [7.637, 9.572, 10.346], [3.493, 10.584, 2.953], [0.002, 4.434, 9.037], [8.729, 2.892, 8.453], [5.735, 1.234, 1.038], [3.798, 1.303, 9.831], [4.621, 3.468, 0.625], [7.308, 1.945, 4.416]], "Si": [[10.016, 7.085, 9.923], [1.309, 6.674, 7.34], [3.004, 10.475, 10.216], [4.205, 6.595, 2.856], [9.865, 6.647, 5.356], [9.975, 5.803, 2.329], [7.23, 7.868, 10.277], [7.429, 9.675, 4.013], [0.552, 9.367, 0.92], [10.309, 3.17, 8.143], [10.266, 10.512, 3.438], [3.085, 5.358, 9.202], [1.544, 3.216, 5.889], [0.245, 1.296, 10.105], [5.566, 10.413, 6.677], [7.19, 3.127, 8.106], [4.297, 7.852, 10.531], [2.834, 9.306, 7.42], [1.893, 4.143, 3.103], [5.081, 2.158, 10.387], [5.148, 4.994, 7.165], [7.193, 6.815, 2.718], [3.117, 1.426, 6.361], [4.071, 3.439, 2.168]]}}, "run_times": ["melt and quench on the learned potential PET-MAD-S 1.6 (with VASP's single points, to correct its pressure), 6 runs (97 to 100 atoms): 4,399 to 7,328 s each on 4 vCPUs (AMD EPYC).", "r²SCAN+rVV10 relaxation in VASP, 6 runs (97 to 100 atoms): 188 to 304 s each on 16 vCPUs (AMD EPYC, Intel Xeon).", "r²SCAN response to a field in VASP, 4 runs (100 atoms): 439 to 1,167 s each on 16 vCPUs (AMD EPYC, Intel Xeon).", "r²SCAN+rVV10 force constants in VASP, 4 runs (100 atoms): 307 to 360 s each on 16 vCPUs (AMD EPYC, Intel Xeon).", "r²SCAN+rVV10 elastic constants in VASP, 6 runs (97 to 100 atoms): 430 to 1,053 s each on 16 vCPUs (AMD EPYC, Intel Xeon).", "HSE06 levels in VASP, 4 runs (100 atoms): 121 to 145 s each on 16 vCPUs (AMD EPYC).", "r²SCAN optical spectrum in VASP, 4 runs (100 atoms): 274 to 569 s each on 16 vCPUs (AMD EPYC, Intel Xeon)."]}